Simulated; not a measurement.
{"formula": "Cr2AlC", "space_group": "P6_3/mmc", "property": "dilute substitutional solute", "of": {"solute": "Ta"}, "method": {"name": "r²SCAN supercell, relaxed in a fixed cell and corrected for its strain", "program": "dft", "known_error": "In pure non-magnetic metals, plain r²SCAN missed 22 measured heats of solution by 0.13 eV on average and up to 0.5, 32 changes of volume by 0.6 Å³ and up to 3.8, with transition metals' the worst, and 18 bindings with a vacancy by 0.07 eV and up to 0.2, and all three heats at saturation were 0.3 to 0.7 eV too high; no compound was checked; no magnet was checked in this functional."}, "notes": ["One atom of Ta took the place of one of Cr or Al or C in an antiferromagnetic supercell of 96 atoms that repeats every 9.9 Å, and the atoms were relaxed in the fixed cell. Each of three unlike sites was calculated.", "No site between the atoms was calculated. Each relaxation kept its starting symmetry, so a lower form with less would have been missed. Zero-point motion and the entropy of vibrations are left out.", "The remaining notes are on the crystal's structure and ground state.", "r²SCAN can give a metal moments that are too large, or that the real one lacks, and can choose the wrong order."], "caution": "The crystal's structure or ground state is in some doubt; see the notes after the results.", "values": {"replaces": "Cr", "heat_of_solution_from_its_element_eV": -0.36, "chemical_potential_of_the_replaced_atom_for_that_heat_from_its_element_eV": -0.06, "heat_of_solution_at_saturation_eV": 1.02, "change_of_volume_Å3_per_solute_atom": 6.8}, "structure": {"cell": {"a": 2.852, "c": 12.795}, "sites": [["Cr", "4f", "1/3", "2/3", 0.5857], ["Al", "2c", "1/3", "2/3", 0.25], ["C", "2a", 0, 0, 0]], "relaxed_in": "r²SCAN", "starting_structure": "a calculated one from the Materials Project"}, "ground_state": {"method": "r²SCAN", "program": "dft", "energy_above_hull_meV_per_atom": 0, "magnetic_order": "antiferromagnetic"}, "notes_on_the_results": {"notes": ["Its heat of solution on Cr is −0.36 eV, counted from bcc Ta (space group Im-3m), so dissolving it gives off heat. That is for the growth of the host that favours the solute most, with a chemical potential, counted from the element at 0 K, of −0.06 eV for Cr, in equilibrium with elemental C and solid CrAl (structure by analogy). It would be 0.55 eV on Al and 7.57 eV on C, in the growth that favours each. So those differences aren't site preferences. In a growth in which the host is poorest in Cr, the Ta prefers the site of Cr to that of Al by 1.02 eV. In a growth in which the host is poorest in Al, the Ta prefers the site of Cr to that of Al by 0.85 eV. In a growth in which the host is poorest in C, the Ta prefers the site of Cr to that of Al by 0.90 eV. At saturation the heat on Cr is 1.02 eV, with chemical potentials, counted from the elements at 0 K, of −1.31 eV for Ta and 0.00 eV for Cr, in equilibrium with solid CrAl (structure by analogy) and solid TaC from the Materials Project. That heat depends on how stable solid CrAl really is, for which only a predicted structure was used. The higher that is, the less dissolves.", "Relaxing moves the nearest atoms: 3 C by 0.06 Å outwards on average. By the cell's stress and the host's bulk modulus, each atom of Ta would swell the crystal by 6.8 Å³, or 60% of a mean atom's volume. For the fixed cell's strain, 0.02 eV has been taken off its energy there. For so large a misfit, larger cells changed the heats by up to 0.2 eV in our tests. The Ta itself has next to no moment. The cell has a net moment of 1.28 μB.", "The remaining notes are on the crystal's structure and ground state.", "In its magnetic order, a distortion strains the crystal by up to 0.2% and shifts atoms by up to 0.04 Å, which is averaged out in the structure that is given."]}, "run_times": {"this_property": ["Choice of a supercell: 2 s on 16 vCPUs (Intel Xeon).", "r²SCAN single point, 10 runs (spin-polarised): from 21 s (16 atoms, 864 k-points) to 8.2 min (96 atoms, 144 k-points) on 16 vCPUs (AMD EPYC), summing to 19 min.", "r²SCAN single point, 2 runs (96 atoms, 144 k-points, spin-polarised): 5.6 to 8.1 min each on 32 vCPUs (AMD EPYC).", "r²SCAN relaxation in a fixed cell, 6 runs (96 atoms, 16 k-points, spin-polarised): from 2.2 min (4 steps) to 6.0 min (5 steps) on 16 vCPUs (AMD EPYC), summing to 23 min.", "Together these used 18 vCPU-hours.", "Its runs, timed or not, include those on the perfect crystal, but not any shared ones behind its elements' energies and its competing phases."]}}